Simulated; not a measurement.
{"formula": "CaGeN2", "space_group": "I-42d", "property": "Bader charges", "method": {"name": "r²SCAN, with Bader's analysis of the density", "program": "our DFT code", "known_error": "In our tests on over 100 crystals, our DFT code's and VASP's mean charges of an element differed by 0.01 e in the median, and by about 0.3 e at most, in perchlorates, where our DFT code's match a calculation with all the electrons."}, "notes": ["A Bader charge is not an oxidation state: in a salt it's usually smaller, and in an alloy it also counts how the atoms share the space.", "Our own script averages the atoms' charges, and gives any maximum of the density on a bond between two like atoms of a non-metal or metalloid to those atoms.", "The remaining notes are on the crystal's structure and ground state.", "The gap in r²SCAN is typically 20 to 30% too narrow, by our tests."], "values": {"mean_charges_e": {"Ca": 1.5, "Ge": 2.0, "N": -1.75}, "mean_basin_volumes_Å3": {"Ca": 12.4, "Ge": 9.1, "N": 15.6}}, "structure": {"cell": {"a": 5.419, "c": 7.158}, "sites": [["Ca", "4a", 0, 0, 0], ["Ge", "4b", 0, 0, 0.5], ["N", "8d", 0.3295, 0.25, 0.125]], "relaxed_in": "r²SCAN", "starting_structure": "a calculated one from the Materials Project"}, "ground_state": {"method": "r²SCAN", "program": "our DFT code", "energy_above_hull_meV_per_atom": 0, "magnetic_order": "none"}, "run_times": {"this_property": ["Our DFT code, r²SCAN single point with Bader charges (8 atoms, 7×7×7 k-mesh): 5 s on 4 vCPUs (AMD EPYC)."]}}